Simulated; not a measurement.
{"formula": "CoGa3", "space_group": "P4_2/mnm", "property": "dilute substitutional solute", "of": {"solute": "Si"}, "method": {"name": "r²SCAN supercell, relaxed in a fixed cell and corrected for its strain", "program": "dft", "known_error": "In pure non-magnetic metals, plain r²SCAN missed 22 measured heats of solution by 0.13 eV on average and up to 0.5, 32 changes of volume by 0.6 Å³ and up to 3.8, with transition metals' the worst, and 18 bindings with a vacancy by 0.07 eV and up to 0.2, and all three heats at saturation were 0.3 to 0.7 eV too high; no compound was checked."}, "notes": ["One atom of Si took the place of one of Ga or Co in a supercell of 64 atoms that repeats every 10.8 Å, and the atoms were relaxed in the fixed cell. Each of three unlike sites was calculated.", "An element's sites are numbered in the order in which the structure lists them."], "caution": "Some of these results are doubtful; see the notes after them.", "values": {"replaces": "Ga", "site": ["Ga", "8j", 0.3481, 0.3481, 0.2578], "heat_of_solution_from_its_element_eV": 0.33, "chemical_potential_of_the_replaced_atom_for_that_heat_from_its_element_eV": -0.14, "heat_of_solution_at_saturation_eV": 0.69, "change_of_volume_Å3_per_solute_atom": -3.0}, "structure": {"cell": {"a": 6.179, "c": 6.404}, "sites": [["Co", "4f", 0.1561, 0.1561, 0], ["Ga", "4c", 0, 0.5, 0], ["Ga", "8j", 0.3481, 0.3481, 0.2578]], "relaxed_in": "r²SCAN", "starting_structure": "a measured one from the Crystallography Open Database"}, "ground_state": {"method": "r²SCAN", "program": "dft", "energy_above_hull_meV_per_atom": 0, "magnetic_order": "none"}, "notes_on_the_results": {"notes": ["Its heat of solution on Ga2 is 0.33 eV, counted from Si (space group Fd-3m). That is for the growth of the host that favours the solute most, with a chemical potential, counted from the element at 0 K, of −0.14 eV for Ga, in equilibrium with solid CoGa₂ (structure by analogy). The heat would be 0.51 eV on Ga1 and 2.56 eV on Co, in the growth that favours each. So those differences needn't be site preferences. The Si prefers the site of Ga2 to that of Co by 2.64 eV where the host is grown poorest in Ga, and the site of Ga2 to that of Co by 2.09 eV where it is poorest in Co. At saturation the heat on Ga2 is 0.69 eV, with chemical potentials, counted from the elements at 0 K, of −0.23 eV for Si and 0.00 eV for Ga, in equilibrium with elemental Ga and solid CoSi₂ from the Materials Project. The higher the heat at saturation, the less dissolves.", "With the Si on Ga2, relaxing moves the nearest atoms: 3 Co by 0.05 to 0.16 Å inwards; 3 Ga by 0.04 Å inwards on average. The Si ends 0.07 Å off the site, and as nearest neighbours has 3 Co at 2.26 to 2.35 Å and 3 Ga at 2.54 to 2.77 Å. By the cell's stress and the host's bulk modulus, each atom of Si would shrink the crystal by 3.0 Å³, or 19% of a mean atom's volume. This state has no moments, and no run started with one on the solute.", "On Ga1 the Si would change the volume by −2.7 Å³, and has 2 Co at 2.23 Å. On Co it would change the volume by +2.9 Å³, ends 0.82 Å off the site, and has 6 Ga at 2.35 to 2.80 Å and 1 Co at 2.39 Å.", "No site between the atoms was calculated. Each cell was relaxed again after the Si had been pushed 0.3 Å off its place, so that no symmetry could hold it. That lowered the cell's energy by 0.45 eV for the lone Si on Co, and the results above are for that form. A lower form may still have been missed. Zero-point motion and the entropy of vibrations are left out."]}, "run_times": {"this_property": ["Choice of a supercell: 2 s on 16 vCPUs (AMD EPYC).", "r²SCAN single point, 11 runs: from 13 s (16 atoms, 768 k-points) to 7.7 min (64 atoms, 192 k-points) on 16 vCPUs, summing to 27 min.", "r²SCAN relaxation in a fixed cell, 10 runs (64 atoms, 3×3×3 k-mesh): from 57 s (4 steps) to 3.2 min (10 steps) on 16 vCPUs (AMD EPYC), summing to 18 min.", "Together these used 12 vCPU-hours.", "Its runs, timed or not, include those on the perfect crystal, but not any shared ones behind its elements' energies and its competing phases."]}}